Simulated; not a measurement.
{"formula": "MoO2(HPO4)·H2O", "space_group": "P2_1/m", "property": "dielectric response", "method": {"name": "r²SCAN perturbation theory for the field, and r²SCAN+rVV10 finite displacements for the vibrations, at 0 K", "program": "dft", "known_error": "In our tests against measurements, in r²SCAN, electronic permittivities under 5, in transition metals' compounds, were typically 10% off (4 crystals), but no tested crystal was molecular or hydrogen-bonded."}, "notes": ["Harmonic stretches of bonds to H lie several per cent above the real ones.", "The indices and the reflectance, at normal incidence, hold well below the gap and above the vibrations, and the polarisability is by Clausius and Mossotti's relation. A single permittivity is a mean over directions, and the single index and the reflectance follow from the mean electronic permittivity. The principal indices are listed lowest first, and the birefringence is their spread.", "Tensors have x along a and y in the plane of a and b, and a Born tensor is that of the atom at its site's listed position, with a row for each direction of the field. An element's sites are numbered in the structure's order.", "The listed frequencies are harmonic, at Γ and transverse, with each degenerate set given once, and a negative one is imaginary. Stability away from Γ wasn't calculated.", "The remaining notes are on the crystal's structure and ground state.", "In a wide-gap oxide of Ti, V, Nb, Ta, Mo or W, the gap in r²SCAN+rVV10 is typically 0 to 15% below the measured edge of absorption, by our tests."], "caution": "Some of these results are doubtful; see the notes after them.", "structure": {"cell": {"a": 6.652, "b": 6.317, "c": 6.994, "beta": 110.7}, "sites": [["Mo", "2e", 0.2228, 0.25, 0.3351], ["H", "2e", 0.5008, 0.25, 0.8021], ["H", "2e", 0.7542, 0.25, 0.2047], ["H", "2e", 0.8429, 0.25, 0.4445], ["P", "2e", 0.8394, 0.25, 0.8342], ["O", "2e", 0.0421, 0.25, 0.0184], ["O", "2e", 0.2896, 0.25, 0.5952], ["O", "2e", 0.4603, 0.25, 0.2989], ["O", "2e", 0.6458, 0.25, 0.9125], ["O", "2e", 0.8841, 0.25, 0.325], ["O", "4f", 0.1765, 0.5602, 0.3073]], "relaxed_in": "r²SCAN+rVV10", "starting_structure": "a measured one, of the deuterated compound, from the Crystallography Open Database"}, "values": {"static_permittivity": null, "electronic_permittivity": 2.89, "ionic_permittivity": null, "refractive_index": 1.7, "principal_refractive_indices": [1.594, 1.735, 1.766], "birefringence": 0.171, "reflectance_below_the_gap": 0.067, "electronic_polarisability_Å3_per_formula_unit": 12.7, "static_permittivity_tensor": null, "electronic_permittivity_tensor": [[2.59, 0, 0.14], [0, 3.12, 0], [0.14, 0, 2.96]], "born_charges_e": [{"site": "Mo", "mean": 5.07, "tensor": [[3.99, 0, 0.35], [0, 6.38, 0], [-0.13, 0, 4.83]]}, {"site": "H1", "mean": 0.89, "tensor": [[0.89, 0, 0.56], [0, 0.39, 0], [0.84, 0, 1.39]]}, {"site": "H2", "mean": 0.6, "tensor": [[0.56, 0, 0.05], [0, 0.34, 0], [0.06, 0, 0.91]]}, {"site": "H3", "mean": 0.59, "tensor": [[0.56, 0, -0.26], [0, 0.55, 0], [-0.24, 0, 0.65]]}, {"site": "P", "mean": 4.15, "tensor": [[2.98, 0, 0.36], [0, 5.33, 0], [1.05, 0, 4.13]]}, {"site": "O1", "mean": -1.91, "tensor": [[-1.15, 0, -0.92], [0, -1.29, 0], [-1.14, 0, -3.29]]}, {"site": "O2", "mean": -1.4, "tensor": [[-0.68, 0, -0.2], [0, -0.8, 0], [0, 0, -2.71]]}, {"site": "O3", "mean": -1.11, "tensor": [[-2.05, 0, 0.25], [0, -0.77, 0], [0.07, 0, -0.5]]}, {"site": "O4", "mean": -1.45, "tensor": [[-1.78, 0, -0.12], [0, -0.98, 0], [-0.62, 0, -1.58]]}, {"site": "O5", "mean": -1.15, "tensor": [[-1.67, 0, 0.06], [0, -0.76, 0], [0.22, 0, -1.01]]}, {"site": "O6", "mean": -2.14, "tensor": [[-0.83, 0.03, -0.06], [-0.03, -4.19, 1.02], [-0.05, 0.66, -1.41]]}], "infrared_active_frequencies_cm-1": [-209, 81, 116, 155, 182, 221, 231, 242, 257, 272, 284, 333, 371, 408, 410, 437, 491, 518, 544, 571, 628, 759, 903, 957, 984, 986, 1089, 1163, 1214, 1601, 3055, 3639, 3734], "permittivity_that_each_adds": null, "other_optical_frequencies_cm-1": [-193, -21, 48, 88, 117, 133, 135, 178, 191, 224, 232, 253, 291, 298, 369, 385, 403, 423, 426, 494, 525, 563, 575, 629, 773, 899, 958, 989, 990, 1094, 1124, 1202, 1597, 3043, 3639, 3732], "highest_polar_longitudinal_frequency_cm-1": 3752}, "ground_state": {"method": "r²SCAN+rVV10", "program": "dft", "energy_above_hull_meV_per_atom": 0, "magnetic_order": "none"}, "notes_on_the_results": {"notes": ["The static permittivity is too unsure to count as a result. A vibration at Γ is imaginary, at 209i cm⁻¹, so in r²SCAN+rVV10 the crystal would distort, unless zero-point motion or heat holds it. The ions' response holds only at a minimum. Moving the atoms along the vibration at 209i cm⁻¹ would lower the space group to P2_1. From the electrons and the real vibrations alone, the static permittivity would be 10.8 along b, and from 3.64 to 5.71 in the plane of a and c, with a mean of 6.71. That leaves out a polar vibration that came out imaginary or at zero, so a real crystal's value may be far higher for a field along that vibration's dipole.", "The lowest optical vibration's kinetic energy is 84% H and 15% O, and the highest one's 93% H.", "By site, the lowest vibration's kinetic energy is 84% H3 and 11% O6.", "The structure's symmetry forbids piezoelectricity."]}, "run_times": {"this_property": ["r²SCAN+rVV10 finite-difference Γ-point phonons with their ground state (24 atoms, 36 k-points): 2.0 min on 16 vCPUs (AMD EPYC).", "r²SCAN DFPT permittivity and Born charges with their ground state (24 atoms, 36 k-points, further k-points of its own for the field's response): 21 s on 16 vCPUs (AMD EPYC).", "Together these used 38 vCPU-minutes."]}}